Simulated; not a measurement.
{"material": "amorphous Fe₆₀Ge₄₀", "nominal_atomic_percent": {"Fe": 60.0, "Ge": 40.0}, "how_its_cells_were_made": "The learned potential PET-OMat-S 1.0 cooled 4 melts of about 100 atoms (starting temperature 1200 to 1300 K) at 9.9 to 28 K/ps, with its pressure corrected to DFT's, to 45% of their starting temperature, and then to 300 K in a few ps. VASP, in r²SCAN at one k-point, with collinear spin from a ferromagnetic start, then relaxed each glass's atoms and volume at 0 K. So fast a quench leaves more disorder than a real glass has, and the composition may really crystallise or unmix.", "cell": "Number 3 of 3. One cell's values scatter about the glass's.", "atoms_in_the_cell": {"Fe": 60, "Ge": 40}, "structure": {"method": "A learned potential's quench, relaxed in r²SCAN by VASP.", "cubic_cell_side_angstrom": 11.073, "positions_angstrom": {"Fe": [[0.76, 6.58, 9.55], [3.11, 0.78, 10.06], [9.98, 4.27, 10.57], [4.1, 1.44, 7.92], [4.41, 8.6, 7.05], [3.27, 1.87, 1.25], [7.91, 6.87, 7.77], [4.35, 2.97, 3.42], [10.26, 8.12, 2.86], [6.39, 8.64, 8.48], [8.97, 3.75, 4.65], [1.26, 5.58, 7.2], [6.17, 10.46, 6.7], [8.07, 1.57, 5.28], [7.44, 1.6, 2.83], [0.69, 0.92, 2.0], [4.6, 7.85, 10.62], [2.72, 10.49, 3.46], [1.38, 6.01, 2.5], [6.8, 10.31, 2.06], [2.51, 10.23, 7.84], [8.09, 2.5, 9.23], [6.98, 7.03, 10.28], [0.75, 0.05, 10.47], [2.72, 8.92, 5.35], [3.64, 4.83, 0.91], [10.31, 7.77, 7.84], [2.08, 6.56, 5.03], [2.3, 8.99, 10.04], [6.74, 8.22, 5.58], [8.81, 8.32, 0.85], [2.61, 3.42, 7.73], [6.19, 6.01, 3.66], [9.21, 8.43, 5.0], [9.88, 5.27, 7.89], [0.3, 10.4, 3.79], [3.0, 5.54, 9.37], [9.6, 1.64, 0.89], [5.66, 1.25, 5.03], [9.42, 6.76, 9.94], [11.0, 10.28, 8.11], [8.71, 0.67, 7.56], [7.57, 4.16, 7.0], [5.92, 5.96, 6.41], [5.12, 9.65, 4.21], [1.8, 3.59, 2.3], [8.62, 9.04, 9.45], [5.68, 4.76, 10.48], [9.41, 5.94, 3.42], [1.36, 0.14, 5.87], [7.72, 3.41, 0.39], [2.28, 4.06, 4.89], [10.17, 3.83, 1.88], [0.39, 8.91, 5.8], [5.02, 11.02, 0.35], [5.32, 3.96, 8.14], [5.59, 1.85, 9.88], [7.0, 11.04, 9.08], [1.28, 4.88, 0.26], [8.08, 5.8, 0.91]], "Ge": [[5.45, 3.09, 1.22], [6.53, 1.83, 7.39], [2.45, 7.04, 0.45], [9.5, 0.49, 9.75], [7.65, 7.96, 3.03], [3.6, 5.36, 6.64], [7.84, 4.9, 9.38], [10.73, 6.58, 5.61], [10.0, 10.97, 5.72], [4.59, 10.13, 9.1], [4.55, 8.97, 1.89], [7.51, 10.43, 4.38], [4.96, 0.67, 2.77], [3.95, 2.72, 5.87], [0.83, 2.64, 6.19], [10.14, 10.25, 1.53], [8.4, 9.32, 7.12], [1.83, 7.96, 7.66], [3.83, 10.95, 5.89], [9.87, 1.71, 3.42], [7.34, 1.01, 0.34], [10.89, 8.8, 10.28], [7.71, 4.22, 2.66], [0.71, 4.1, 8.99], [8.12, 6.05, 5.45], [6.77, 9.28, 10.96], [0.75, 2.5, 0.24], [2.01, 1.73, 3.88], [5.21, 6.49, 8.63], [2.49, 10.47, 1.01], [9.57, 2.84, 6.94], [4.51, 7.34, 4.83], [10.47, 6.33, 1.09], [3.59, 3.26, 10.04], [1.44, 1.26, 8.33], [3.63, 5.34, 3.32], [1.55, 8.31, 3.32], [6.39, 3.72, 4.86], [0.15, 4.43, 4.05], [5.63, 6.39, 1.29]]}}, "density": {"method": "The volume that VASP's r²SCAN gave after the learned potential's quench.", "known_error": "Against 31 measured amorphous metals it was 3% high on average, and its root-mean-square error in a change was 9%.", "g_per_cm3": 7.65}}